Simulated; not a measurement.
{"title": "Infrared bands before and after a step. Later ligand exchange, on amorphous InGaZnO₄ with 6.9 OH per nm²: first SiMe₂(NMe₂)₂ binds at O–H and loses NMe₂ as HNMe₂; and in this step the grafted group loses NMe₂ as HNMe₂ to another O–H", "sort": "later ligand exchange", "process": "Steps of this sort occur in an inhibitor's adsorption for area-selective deposition. These molecules and this surface are one of many combinations that were calculated for comparison, and need not be a working process.", "equation": "O–H* + O–SiMe₂(NMe₂)* → (O)₂SiMe₂* + HNMe₂", "notation": "A star marks what is bound to the surface. The atoms before a grafted atom count the surface's hydrogens that its ligands have taken, and it may be bonded to more. Me is methyl and NMe₂ is dimethylamido.", "surface": "amorphous InGaZnO₄ with 6.9 OH per nm², carrying the product of O–H* + SiMe₂(NMe₂)₂ → O–SiMe₂(NMe₂)* + HNMe₂. Its Si atom is bonded to one O of the face's own", "molecules": ["SiMe₂(NMe₂)₂, bis(dimethylamino)dimethylsilane", "HNMe₂, dimethylamine"], "series": [{"series": "on several surfaces: first SiMe₂(NMe₂)₂ binds at X–H and loses NMe₂ as HNMe₂; and in this step the grafted group loses NMe₂ as HNMe₂ to another X–H", "what_changes": "the surface", "here": "amorphous InGaZnO₄ with 6.9 OH per nm²"}, {"series": "on amorphous InGaZnO₄ with 6.9 OH per nm²: first a precursor of Si binds at O–H and loses NMe₂ as HNMe₂; and in this step the grafted group loses NMe₂ as HNMe₂ to another O–H", "what_changes": "the rest of the precursor", "here": "SiMe₂(NMe₂)₂"}, {"series": "on amorphous InGaZnO₄ with 6.9 OH per nm²: SiMe₂(NMe₂)₂ loses one NMe₂ after another, the first as it arrives from the gas", "what_changes": "the number of ligands already lost", "here": 1}], "method": {"structures": "The slab was cut from a glass that the learned potential PET-MAD-S 1.6 quenched from the melt, and that r²SCAN+rVV10 relaxed to zero stress. Its lower part is held, and carries three split water molecules. That potential placed the water, and annealed the slab, and r²SCAN+rVV10 then chose among several forms. This is one patch of 1.2 nm² of one glass, whose sites differ from each other and from other patches'. A learned potential (or in a few steps a rule) proposed the step's product, and r²SCAN+rVV10 in our DFT code relaxed it and the surface before the step. Lower forms may exist. The periodic cell is 10.83 by 10.76 Å at 88°, with about 10 Å of vacuum along z. For this record each method relaxed all but the 49 held atoms again, in that same cell, by our quasi-Newton optimiser on VASP's forces, to 0.015 eV/Å unless a doubt says otherwise.", "dft": "Plane-wave PAW DFT in VASP 6.6.1, with a cutoff of 520 eV, the Γ point alone, Gaussian smearing of 0.01 eV, a dipole correction, and no spin unless a note says so. A value is r²SCAN+rVV10's unless it names another method.", "vibrations": "Each method's force constants are from central differences of its forces, at ±0.03 Å, or ±0.015 Å for an H on C, N, O, F or another H. Only the atoms whose positions are listed move: the added and the reacting groups, some other groups whose bond to H the step stretches, shortens or turns, and some of the atoms that hold them. The others are held in place, and atoms that a translation of the slab relates share their constants.", "bands": "A band gathers nearby modes with one assignment, and gives their summed intensity and their mean wavenumber, weighted by the intensities of r²SCAN+rVV10's modes. Another method's modes, and those with every moving H replaced by D, are matched by overlap, and left out where that is poor. Modes under 300 cm⁻¹ aren't given, nor the slab's own, nor most that are dark because like groups move out of phase. A band's coupling is the kinetic energy that the held neighbours would have as free masses, as a share of its own. It's stated from 4%, where the band is less sure, and the band is left out from 8%, or from 30% for a ligand's own motion. Some that are given still lie among the slab's own phonons, and would mix with them.", "assignments": "Our code makes the assignments, by each bond's share of the potential energy and the bends' kinetic energies. Shares are rough for bends, and for bonds in a ring or a bridge, so a name with a share under half is unsure too. “On” lists a group's bonded neighbours, and a dash says nothing of a bond's order. Symmetric and antisymmetric compare a bridge's bonds to like atoms, and otherwise the like bonds of the atom that is named first. A skeletal bend changes the directions of the named atom's bonds to heavy atoms. Its share is scaled down above 1100 cm⁻¹, where such motion is mostly recoil. A group is called hydrogen-bonded if its H points towards a C, N, O or F within 2.2 Å, and weakly so within 2.6 Å. Those limits are 2.3 and 2.9 Å for a heavier chalcogen or halogen, and 1.8 and 2.05 Å for a hydride. A force constant is the Cartesian one between the bond's two atoms, along the bond, and not a valence one.", "intensities": "An intensity is the usual double-harmonic one, per mole of cells, for only the named directions of the field. The normal one is from the slope of the whole cell's dipole, so it includes the slab's screening, and is that for a field in the vacuum. That slope is found from the forces in fields of ±0.1 V/Å in PBEsol, and otherwise from the displacements. The in-plane one sums both directions, from PBEsol's Born charges by perturbation theory, with no dipole correction. These are rough on so few k-points, and what their sum misses zero by is taken off the slab's own heavy atoms. ", "anharmonicity": "“With anharmonicity” is an estimate for stretches of H, which takes each bond as a Morse oscillator whose exponent is from DFT's forces at ±0.06 Å, with one exponent for all of a carbon's H. It's rough for hydrogen-bonded groups."}, "known_errors": ["Against 27 measured bands of groups on oxides and nitrides, mostly as powders or films, r²SCAN+rVV10's wavenumbers (with anharmonicity for stretches of H, and otherwise harmonic) are a median 1.5% off, or 27 cm⁻¹, with 11 too high. 25 are within 6%, and the worst is 9% off. Of 24 differences of 20 cm⁻¹ or more between like bands, 19 have the right sign, and their median error is 60%. 2 more measured bands couldn't be matched with a calculated one. 1 hadn't finished, and couldn't turn the verdict. That missed our marks, which were a median of 2.5%, nine in ten within 6%, four signs in five, and differences to 50%.", "Intensities weren't checked on surfaces. In 21 measured bands of 8 small gases, r²SCAN+rVV10's are a median 18% off, and lie between 0.7 and 1.6 times the measured ones, which are themselves unsure by 10 to 20%.", "On 10 structures, letting one more shell of atoms move moved the bands above 1200 cm⁻¹ by a median of under 0.1% (at most 0.9%), and moved or split the lower ones by a median 0.7% (at most 7.4%). The former's intensities of over 10 km/mol changed by a median of under 1% (at most 87%).", "On 10 structures, a cutoff of 800 eV with finer grids (or on a metal a finer k-mesh and semicore shells) moved the bands above 1200 cm⁻¹ by a median 0.4% (at most 0.9%), and moved or split the lower ones by a median 0.2% (at most 2.1%). The former's intensities of over 10 km/mol changed by a median 3% (at most 25%).", "Wavenumbers are unscaled, and are for this one structure at rest, with its periodic images moving in phase. Overtones, Fermi resonances, line widths, temperature, other conformers and sites, and coupling to groups that are held are all left out."], "before_the_step": {"moving_atoms": "Ga₂SiC₄H₁₄NO₃", "modes_given": "47 of 75", "bands": [{"assignment": "O–H stretch of OH on Ga", "at": "O97", "modes": 1, "harmonic_per_cm": {"r²SCAN+rVV10": 3785, "rev-vdW-DF2": 3650, "PBEsol": 3686}, "with_anharmonicity_per_cm": 3598, "harmonic_with_D_per_cm": 2755, "normal_intensity_km_per_mol": {"r²SCAN+rVV10": 1.4, "rev-vdW-DF2": 1.4, "PBEsol": 1.8}, "bond_Å": {"r²SCAN+rVV10": 0.963, "rev-vdW-DF2": 0.974, "PBEsol": 0.974}, "force_constant_eV_per_Å2": 49.5}, {"assignment": "antisymmetric C–H stretch of CH₃ on Si", "at": "C106 C110", "modes": 4, "harmonic_per_cm": {"r²SCAN+rVV10": 3099, "rev-vdW-DF2": 3011, "PBEsol": 3029}, "range_per_cm": [3076, 3105], "with_anharmonicity_per_cm": 2972, "harmonic_with_D_per_cm": 2291, "normal_intensity_km_per_mol": {"r²SCAN+rVV10": 4.3, "rev-vdW-DF2": 4.7, "PBEsol": 3.9}, "in_plane_intensity_km_per_mol": {"PBEsol": 42}, "bond_Å": {"r²SCAN+rVV10": 1.095, "rev-vdW-DF2": 1.103, "PBEsol": 1.104}, "force_constant_eV_per_Å2": 30.0}, {"assignment": "antisymmetric C–H stretch of CH₃ on N", "at": "C114 C116", "modes": 2, "harmonic_per_cm": {"r²SCAN+rVV10": 3095, "rev-vdW-DF2": 3014, "PBEsol": 3032}, "range_per_cm": [3082, 3110], "with_anharmonicity_per_cm": 2962, "harmonic_with_D_per_cm": 2292, "normal_intensity_km_per_mol": {"r²SCAN+rVV10": 4.2, "rev-vdW-DF2": 2.1, "PBEsol": 1.2}, "in_plane_intensity_km_per_mol": {"PBEsol": 15}, "bond_Å": {"r²SCAN+rVV10": 1.093, "rev-vdW-DF2": 1.101, "PBEsol": 1.103}, "force_constant_eV_per_Å2": 29.9}, {"assignment": "antisymmetric C–H stretch of CH₃ on N", "at": "C114 C116", "modes": 2, "harmonic_per_cm": {"r²SCAN+rVV10": 3024, "rev-vdW-DF2": 2942, "PBEsol": 2962}, "range_per_cm": [3023, 3031], "with_anharmonicity_per_cm": 2891, "harmonic_with_D_per_cm": 2239, "normal_intensity_km_per_mol": {"r²SCAN+rVV10": 17, "rev-vdW-DF2": 14, "PBEsol": 11}, "in_plane_intensity_km_per_mol": {"PBEsol": 43}, "bond_Å": {"r²SCAN+rVV10": 1.098, "rev-vdW-DF2": 1.106, "PBEsol": 1.107}, "force_constant_eV_per_Å2": 28.5}, {"assignment": "symmetric C–H stretch of CH₃ on Si", "at": "C106 C110", "modes": 2, "harmonic_per_cm": {"r²SCAN+rVV10": 3001, "rev-vdW-DF2": 2922, "PBEsol": 2933}, "range_per_cm": [2998, 3009], "with_anharmonicity_per_cm": 2874, "harmonic_with_D_per_cm": 2157, "normal_intensity_km_per_mol": {"r²SCAN+rVV10": 2.4, "rev-vdW-DF2": 2.1, "PBEsol": 2.4}, "in_plane_intensity_km_per_mol": {"PBEsol": 25}, "bond_Å": {"r²SCAN+rVV10": 1.095, "rev-vdW-DF2": 1.104, "PBEsol": 1.104}, "force_constant_eV_per_Å2": 29.9}, {"assignment": "symmetric C–H stretch of CH₃ on N", "at": "C114 C116", "modes": 2, "harmonic_per_cm": {"r²SCAN+rVV10": 2967, "rev-vdW-DF2": 2888, "PBEsol": 2901}, "range_per_cm": [2962, 2970], "with_anharmonicity_per_cm": 2833, "harmonic_with_D_per_cm": 2131, "normal_intensity_km_per_mol": {"r²SCAN+rVV10": 24, "rev-vdW-DF2": 26, "PBEsol": 23}, "in_plane_intensity_km_per_mol": {"PBEsol": 64}, "bond_Å": {"r²SCAN+rVV10": 1.098, "rev-vdW-DF2": 1.107, "PBEsol": 1.108}, "force_constant_eV_per_Å2": 28.3}, {"assignment": "O–H stretch of hydrogen-bonded OH on Ga and In", "at": "O76", "modes": 1, "harmonic_per_cm": {"r²SCAN+rVV10": 2553, "rev-vdW-DF2": 2365, "PBEsol": 2142}, "harmonic_with_D_per_cm": 1875, "bond_Å": {"r²SCAN+rVV10": 1.028, "rev-vdW-DF2": 1.045, "PBEsol": 1.065}, "force_constant_eV_per_Å2": 24.1, "hydrogen_bond": "1.63 Å from H to N"}, {"assignment": "antisymmetric deformation of CH₃ on N", "at": "C114 C116", "modes": 4, "harmonic_per_cm": {"r²SCAN+rVV10": 1483, "rev-vdW-DF2": 1440, "PBEsol": 1417}, "range_per_cm": [1465, 1505], "harmonic_with_D_per_cm": 1066, "normal_intensity_km_per_mol": {"r²SCAN+rVV10": 4.9, "rev-vdW-DF2": 3.9, "PBEsol": 4.7}, "in_plane_intensity_km_per_mol": {"PBEsol": 66}}, {"assignment": "antisymmetric deformation of CH₃ on Si", "at": "C106 C110", "modes": 4, "harmonic_per_cm": {"r²SCAN+rVV10": 1442, "rev-vdW-DF2": 1401, "PBEsol": 1378}, "range_per_cm": [1428, 1456], "harmonic_with_D_per_cm": 1039, "normal_intensity_km_per_mol": {"r²SCAN+rVV10": 0.4, "rev-vdW-DF2": 0.6, "PBEsol": 0.0}, "in_plane_intensity_km_per_mol": {"PBEsol": 26}}, {"assignment": "umbrella of CH₃ on N", "at": "C114 C116", "share_percent": 80, "mixed_with": "antisymmetric deformation of CH₃ on Si (15%)", "modes": 2, "harmonic_per_cm": {"r²SCAN+rVV10": 1438, "rev-vdW-DF2": 1398, "PBEsol": 1373}, "range_per_cm": [1423, 1450], "harmonic_with_D_per_cm": 1078, "normal_intensity_km_per_mol": {"r²SCAN+rVV10": 1.1, "rev-vdW-DF2": 1.7, "PBEsol": 3.8}, "in_plane_intensity_km_per_mol": {"PBEsol": 5.3}}, {"assignment": "bend of OH on Ga and In", "at": "O76", "modes": 1, "harmonic_per_cm": {"r²SCAN+rVV10": 1317, "rev-vdW-DF2": 1297, "PBEsol": 1328}, "harmonic_with_D_per_cm": 957, "normal_intensity_km_per_mol": {"r²SCAN+rVV10": 0.9, "rev-vdW-DF2": 1.6, "PBEsol": 6.0}}, {"assignment": "rock of CH₃ on N", "at": "C114 C116", "share_percent": 55, "mixed_with": "umbrella of CH₃ on Si (15%)", "modes": 1, "harmonic_per_cm": {"r²SCAN+rVV10": 1274, "rev-vdW-DF2": 1230, "PBEsol": 1218}, "normal_intensity_km_per_mol": {"r²SCAN+rVV10": 1.8, "rev-vdW-DF2": 12, "PBEsol": 0.1}, "in_plane_intensity_km_per_mol": {"PBEsol": 18}}, {"assignment": "umbrella of CH₃ on Si", "at": "C106 C110", "modes": 2, "harmonic_per_cm": {"r²SCAN+rVV10": 1267, "rev-vdW-DF2": 1243, "PBEsol": 1214}, "range_per_cm": [1263, 1270], "by_field_per_cm": {"normal": 1263, "in_plane": 1270}, "harmonic_with_D_per_cm": 1014, "normal_intensity_km_per_mol": {"r²SCAN+rVV10": 30, "rev-vdW-DF2": 17, "PBEsol": 40}, "in_plane_intensity_km_per_mol": {"PBEsol": 94}}, {"assignment": "rock of CH₃ on N", "at": "C114 C116", "share_percent": 79, "modes": 1, "harmonic_per_cm": {"r²SCAN+rVV10": 1178, "rev-vdW-DF2": 1145}, "harmonic_with_D_per_cm": 951, "normal_intensity_km_per_mol": {"r²SCAN+rVV10": 2.2, "rev-vdW-DF2": 3.4}}, {"assignment": "antisymmetric N–C stretch of CH₃ on N", "at": "C114 C116", "share_percent": 55, "mixed_with": "rock of CH₃ on N (26%)", "modes": 1, "harmonic_per_cm": {"r²SCAN+rVV10": 1159, "rev-vdW-DF2": 1129}, "normal_intensity_km_per_mol": {"r²SCAN+rVV10": 0.0, "rev-vdW-DF2": 0.0}, "bond_Å": {"r²SCAN+rVV10": 1.465, "rev-vdW-DF2": 1.472, "PBEsol": 1.465}, "force_constant_eV_per_Å2": 19.0}, {"assignment": "rock of CH₃ on N", "at": "C114 C116", "modes": 1, "harmonic_per_cm": {"r²SCAN+rVV10": 1118, "rev-vdW-DF2": 1083, "PBEsol": 1074}, "harmonic_with_D_per_cm": 855, "normal_intensity_km_per_mol": {"r²SCAN+rVV10": 0.5, "rev-vdW-DF2": 0.4, "PBEsol": 3.9}, "in_plane_intensity_km_per_mol": {"PBEsol": 4.1}}, {"assignment": "rock of CH₃ on N", "at": "C114 C116", "share_percent": 58, "mixed_with": "antisymmetric N–C stretch of CH₃ on N (33%)", "modes": 1, "harmonic_per_cm": {"r²SCAN+rVV10": 1072, "rev-vdW-DF2": 1038, "PBEsol": 1028}, "harmonic_with_D_per_cm": 832, "normal_intensity_km_per_mol": {"r²SCAN+rVV10": 0.6, "rev-vdW-DF2": 0.7, "PBEsol": 1.9}, "in_plane_intensity_km_per_mol": {"PBEsol": 19}}, {"assignment": "bend of OH on Ga and In", "at": "O76", "share_percent": 55, "modes": 1, "harmonic_per_cm": {"r²SCAN+rVV10": 1004, "rev-vdW-DF2": 987, "PBEsol": 1035}, "normal_intensity_km_per_mol": {"r²SCAN+rVV10": 0.9, "rev-vdW-DF2": 7.7, "PBEsol": 9.1}}, {"assignment": "Si–O stretch of O on Ga and Si", "at": "O66", "share_percent": 64, "mixed_with": "Ga–O stretch of O on Ga and Si (17%)", "modes": 1, "harmonic_per_cm": {"r²SCAN+rVV10": 999, "rev-vdW-DF2": 960, "PBEsol": 988}, "bond_Å": {"r²SCAN+rVV10": 1.624, "rev-vdW-DF2": 1.639, "PBEsol": 1.631}, "force_constant_eV_per_Å2": 26.6}, {"assignment": "symmetric N–C stretch of CH₃ on N", "at": "C114 C116", "share_percent": 68, "modes": 1, "harmonic_per_cm": {"r²SCAN+rVV10": 948, "rev-vdW-DF2": 918, "PBEsol": 932}, "harmonic_with_D_per_cm": 827, "normal_intensity_km_per_mol": {"r²SCAN+rVV10": 12, "rev-vdW-DF2": 14, "PBEsol": 16}, "in_plane_intensity_km_per_mol": {"PBEsol": 64}, "bond_Å": {"r²SCAN+rVV10": 1.465, "rev-vdW-DF2": 1.472, "PBEsol": 1.465}, "force_constant_eV_per_Å2": 19.0}, {"assignment": "rock of CH₃ on Si", "at": "C106 C110", "modes": 2, "harmonic_per_cm": {"r²SCAN+rVV10": 844, "rev-vdW-DF2": 829, "PBEsol": 814}, "range_per_cm": [820, 848], "normal_intensity_km_per_mol": {"r²SCAN+rVV10": 1.2, "rev-vdW-DF2": 0.4, "PBEsol": 1.9}, "in_plane_intensity_km_per_mol": {"PBEsol": 240}}, {"assignment": "bend of OH on Ga", "at": "O97", "modes": 1, "harmonic_per_cm": {"r²SCAN+rVV10": 835, "rev-vdW-DF2": 838, "PBEsol": 833}}, {"assignment": "antisymmetric Si–C stretch of CH₃ on Si", "at": "C106 C110", "share_percent": 49, "mixed_with": "rock of CH₃ on Si (26%); skeletal bend at Si on two C, N and O (21%)", "modes": 1, "harmonic_per_cm": {"r²SCAN+rVV10": 797, "rev-vdW-DF2": 780, "PBEsol": 780}, "bond_Å": {"r²SCAN+rVV10": 1.856, "rev-vdW-DF2": 1.867, "PBEsol": 1.86}, "force_constant_eV_per_Å2": 15.3}, {"assignment": "rock of CH₃ on Si", "at": "C106 C110", "modes": 1, "harmonic_per_cm": {"r²SCAN+rVV10": 745, "rev-vdW-DF2": 728, "PBEsol": 711}, "harmonic_with_D_per_cm": 577, "normal_intensity_km_per_mol": {"r²SCAN+rVV10": 0.2, "rev-vdW-DF2": 0.1, "PBEsol": 0.0}}, {"assignment": "symmetric Si–C stretch of CH₃ on Si", "at": "C106 C110", "share_percent": 66, "modes": 1, "harmonic_per_cm": {"r²SCAN+rVV10": 692, "rev-vdW-DF2": 668, "PBEsol": 668}, "harmonic_with_D_per_cm": 602, "normal_intensity_km_per_mol": {"r²SCAN+rVV10": 1.1, "rev-vdW-DF2": 4.3, "PBEsol": 5.5}, "bond_Å": {"r²SCAN+rVV10": 1.857, "rev-vdW-DF2": 1.868, "PBEsol": 1.862}, "force_constant_eV_per_Å2": 15.3}, {"assignment": "rock of CH₃ on Si", "at": "C106 C110", "share_percent": 54, "mixed_with": "antisymmetric Si–C stretch of CH₃ on Si (39%)", "modes": 1, "harmonic_per_cm": {"r²SCAN+rVV10": 682, "rev-vdW-DF2": 676, "PBEsol": 666}, "harmonic_with_D_per_cm": 544, "normal_intensity_km_per_mol": {"r²SCAN+rVV10": 0.6, "rev-vdW-DF2": 0.4, "PBEsol": 1.6}}, {"assignment": "Ga–O stretch of OH on Ga", "at": "O97", "modes": 1, "harmonic_per_cm": {"r²SCAN+rVV10": 620, "rev-vdW-DF2": 582, "PBEsol": 594}, "bond_Å": {"r²SCAN+rVV10": 1.828, "rev-vdW-DF2": 1.844, "PBEsol": 1.831}, "force_constant_eV_per_Å2": 16.1}, {"assignment": "Si–N stretch of N on two C and Si", "at": "N115", "share_percent": 48, "mixed_with": "symmetric N–C stretch of CH₃ on N (15%)", "modes": 1, "harmonic_per_cm": {"r²SCAN+rVV10": 608, "rev-vdW-DF2": 587, "PBEsol": 587}, "harmonic_with_D_per_cm": 553, "bond_Å": {"r²SCAN+rVV10": 1.783, "rev-vdW-DF2": 1.8, "PBEsol": 1.806}, "force_constant_eV_per_Å2": 14.3}, {"assignment": "Ga–O stretch of O on Ga and Si", "at": "O66", "share_percent": 39, "mixed_with": "symmetric Si–C stretch of CH₃ on Si (17%); Si–O stretch of O on Ga and Si (15%)", "modes": 1, "harmonic_per_cm": {"r²SCAN+rVV10": 521, "rev-vdW-DF2": 496, "PBEsol": 480}, "harmonic_with_D_per_cm": 491, "normal_intensity_km_per_mol": {"r²SCAN+rVV10": 2.0, "rev-vdW-DF2": 0.9, "PBEsol": 0.1}, "bond_Å": {"r²SCAN+rVV10": 1.801, "rev-vdW-DF2": 1.813, "PBEsol": 1.801}, "force_constant_eV_per_Å2": 16.8}, {"assignment": "skeletal bend at N on two C and Si", "at": "N115", "share_percent": 31, "mixed_with": "skeletal bend at Si on two C, N and O (26%)", "modes": 1, "harmonic_per_cm": {"r²SCAN+rVV10": 389, "rev-vdW-DF2": 380, "PBEsol": 383}, "harmonic_with_D_per_cm": 342}, {"assignment": "skeletal bend at Si on two C, N and O", "at": "Si105", "share_percent": 24, "mixed_with": "skeletal bend at N on two C and Si (18%); In–O stretch of OH on Ga and In (17%)", "coupling_percent": 5, "modes": 1, "harmonic_per_cm": {"r²SCAN+rVV10": 366, "rev-vdW-DF2": 352, "PBEsol": 346}, "harmonic_with_D_per_cm": 326}], "strongest_left_out_for_their_coupling": ["Ga–O stretch of OH on Ga and In", "torsion of OH on Ga", "skeletal bend at Si on two C, N and O", "In–O stretch of OH on Ga and In"], "agreement": "rev-vdW-DF2's wavenumbers lie a mean 2.9% below r²SCAN+rVV10's, and it agrees on the order of 82 of 82 pairs of bands 20 to 200 cm⁻¹ apart. PBEsol's wavenumbers lie a mean 3.4% below r²SCAN+rVV10's, and it agrees on the order of 67 of 68 pairs of bands 20 to 200 cm⁻¹ apart.", "positions_Å": "O66 7.31 5.41 16.42; O76 3.72 3.13 15.06; Ga81 8.49 6.30 15.39; Ga83 6.88 9.26 14.40; O97 5.60 9.62 15.66; H98 5.44 10.57 15.71; H104 4.22 3.50 15.87; Si105 5.76 5.59 16.87; C106 4.72 6.35 15.54; H107 3.65 6.22 15.72; H108 4.92 7.43 15.51; H109 4.94 5.95 14.54; C110 5.67 6.63 18.41; H111 6.07 7.62 18.20; H112 6.25 6.20 19.23; H113 4.64 6.77 18.77; C114 6.04 2.88 17.42; N115 5.10 3.97 17.17; C116 3.98 3.94 18.12; H117 5.51 1.92 17.36; H118 6.50 2.94 18.42; H119 6.83 2.89 16.67; H120 4.31 4.06 19.16; H121 3.46 2.97 18.04; H122 3.26 4.72 17.88"}, "after_the_step": {"moving_atoms": "Ga₂SiC₂H₇O₃", "modes_given": "24 of 45", "bands": [{"assignment": "O–H stretch of weakly hydrogen-bonded OH on Ga and In", "at": "O76", "modes": 1, "harmonic_per_cm": {"r²SCAN+rVV10": 3690, "rev-vdW-DF2": 3560, "PBEsol": 3548}, "with_anharmonicity_per_cm": 3493, "harmonic_with_D_per_cm": 2686, "bond_Å": {"r²SCAN+rVV10": 0.968, "rev-vdW-DF2": 0.979, "PBEsol": 0.981}, "force_constant_eV_per_Å2": 46.7, "hydrogen_bond": "2.50 Å from H to C"}, {"assignment": "antisymmetric C–H stretch of CH₃ on Si", "at": "C106 C110", "modes": 3, "harmonic_per_cm": {"r²SCAN+rVV10": 3101, "rev-vdW-DF2": 3014, "PBEsol": 3040}, "range_per_cm": [3098, 3104], "with_anharmonicity_per_cm": 2974, "harmonic_with_D_per_cm": 2293, "normal_intensity_km_per_mol": {"r²SCAN+rVV10": 1.4, "rev-vdW-DF2": 1.3, "PBEsol": 0.9}, "in_plane_intensity_km_per_mol": {"PBEsol": 38}, "bond_Å": {"r²SCAN+rVV10": 1.094, "rev-vdW-DF2": 1.102, "PBEsol": 1.103}, "force_constant_eV_per_Å2": 30.2}, {"assignment": "antisymmetric C–H stretch of CH₃ on Si", "at": "C106", "modes": 1, "harmonic_per_cm": {"r²SCAN+rVV10": 3058, "rev-vdW-DF2": 2977, "PBEsol": 3004}, "with_anharmonicity_per_cm": 2929, "harmonic_with_D_per_cm": 2263, "normal_intensity_km_per_mol": {"r²SCAN+rVV10": 4.0, "rev-vdW-DF2": 3.2, "PBEsol": 2.0}, "in_plane_intensity_km_per_mol": {"PBEsol": 8.9}, "bond_Å": {"r²SCAN+rVV10": 1.098, "rev-vdW-DF2": 1.106, "PBEsol": 1.107}, "force_constant_eV_per_Å2": 29.2}, {"assignment": "symmetric C–H stretch of CH₃ on Si", "at": "C110", "modes": 1, "harmonic_per_cm": {"r²SCAN+rVV10": 3018, "rev-vdW-DF2": 2937, "PBEsol": 2953}, "with_anharmonicity_per_cm": 2891, "harmonic_with_D_per_cm": 2168, "normal_intensity_km_per_mol": {"r²SCAN+rVV10": 4.3, "rev-vdW-DF2": 3.9, "PBEsol": 2.4}, "in_plane_intensity_km_per_mol": {"PBEsol": 0.4}, "bond_Å": {"r²SCAN+rVV10": 1.094, "rev-vdW-DF2": 1.102, "PBEsol": 1.103}, "force_constant_eV_per_Å2": 30.1}, {"assignment": "symmetric C–H stretch of CH₃ on Si", "at": "C106", "modes": 1, "harmonic_per_cm": {"r²SCAN+rVV10": 2977, "rev-vdW-DF2": 2901, "PBEsol": 2918}, "with_anharmonicity_per_cm": 2849, "harmonic_with_D_per_cm": 2138, "normal_intensity_km_per_mol": {"r²SCAN+rVV10": 1.0, "rev-vdW-DF2": 1.2, "PBEsol": 1.0}, "in_plane_intensity_km_per_mol": {"PBEsol": 21}, "bond_Å": {"r²SCAN+rVV10": 1.098, "rev-vdW-DF2": 1.106, "PBEsol": 1.107}, "force_constant_eV_per_Å2": 29.3}, {"assignment": "antisymmetric deformation of CH₃ on Si", "at": "C106 C110", "modes": 4, "harmonic_per_cm": {"r²SCAN+rVV10": 1447, "rev-vdW-DF2": 1407, "PBEsol": 1383}, "range_per_cm": [1435, 1450], "harmonic_with_D_per_cm": 1044, "normal_intensity_km_per_mol": {"r²SCAN+rVV10": 1.9, "rev-vdW-DF2": 2.1, "PBEsol": 2.5}, "in_plane_intensity_km_per_mol": {"PBEsol": 18}}, {"assignment": "umbrella of CH₃ on Si", "at": "C106 C110", "modes": 2, "harmonic_per_cm": {"r²SCAN+rVV10": 1248, "rev-vdW-DF2": 1218, "PBEsol": 1188}, "range_per_cm": [1243, 1264], "by_field_per_cm": {"normal": 1260, "in_plane": 1244}, "harmonic_with_D_per_cm": 993, "normal_intensity_km_per_mol": {"r²SCAN+rVV10": 37, "rev-vdW-DF2": 27, "PBEsol": 35}, "in_plane_intensity_km_per_mol": {"PBEsol": 110}}, {"assignment": "bend of OH on Ga and In", "at": "O76", "modes": 1, "harmonic_per_cm": {"r²SCAN+rVV10": 984, "rev-vdW-DF2": 957, "PBEsol": 958}, "harmonic_with_D_per_cm": 735}, {"assignment": "Si–O stretch of O on Ga and Si", "at": "O66 O97", "share_percent": 69, "mixed_with": "Ga–O stretch of O on Ga and Si (22%)", "modes": 2, "harmonic_per_cm": {"r²SCAN+rVV10": 955, "rev-vdW-DF2": 912, "PBEsol": 927}, "range_per_cm": [946, 963], "by_field_per_cm": {"normal": 949, "in_plane": 956}, "harmonic_with_D_per_cm": 950, "bond_Å": {"r²SCAN+rVV10": 1.638, "rev-vdW-DF2": 1.654, "PBEsol": 1.649}, "force_constant_eV_per_Å2": 24.0}, {"assignment": "rock of CH₃ on Si", "at": "C106 C110", "share_percent": 79, "modes": 2, "harmonic_per_cm": {"r²SCAN+rVV10": 837, "rev-vdW-DF2": 814, "PBEsol": 802}, "range_per_cm": [835, 851], "harmonic_with_D_per_cm": 717, "normal_intensity_km_per_mol": {"r²SCAN+rVV10": 2.1, "rev-vdW-DF2": 0.5, "PBEsol": 3.5}, "in_plane_intensity_km_per_mol": {"PBEsol": 47}}, {"assignment": "antisymmetric Si–C stretch of CH₃ on Si", "at": "C106 C110", "share_percent": 40, "mixed_with": "rock of CH₃ on Si (33%); skeletal bend at Si on two C and two O (22%)", "modes": 1, "harmonic_per_cm": {"r²SCAN+rVV10": 783, "rev-vdW-DF2": 767, "PBEsol": 761}, "harmonic_with_D_per_cm": 696, "bond_Å": {"r²SCAN+rVV10": 1.867, "rev-vdW-DF2": 1.877, "PBEsol": 1.872}, "force_constant_eV_per_Å2": 14.7}, {"assignment": "rock of CH₃ on Si", "at": "C106 C110", "modes": 1, "harmonic_per_cm": {"r²SCAN+rVV10": 752, "rev-vdW-DF2": 733, "PBEsol": 715}, "normal_intensity_km_per_mol": {"r²SCAN+rVV10": 1.8, "rev-vdW-DF2": 1.6, "PBEsol": 0.7}, "in_plane_intensity_km_per_mol": {"PBEsol": 1.3}}, {"assignment": "Si–C stretch of CH₃ on Si", "at": "C106 C110", "share_percent": 62, "mixed_with": "rock of CH₃ on Si (27%)", "modes": 2, "harmonic_per_cm": {"r²SCAN+rVV10": 667, "rev-vdW-DF2": 648, "PBEsol": 646}, "range_per_cm": [661, 688], "harmonic_with_D_per_cm": 565, "bond_Å": {"r²SCAN+rVV10": 1.869, "rev-vdW-DF2": 1.879, "PBEsol": 1.875}, "force_constant_eV_per_Å2": 14.4}, {"assignment": "Ga–O stretch of O on Ga and Si", "at": "O66 O97", "share_percent": 63, "mixed_with": "antisymmetric Si–O stretch of O on Ga and Si (18%)", "modes": 1, "harmonic_per_cm": {"r²SCAN+rVV10": 572, "rev-vdW-DF2": 548, "PBEsol": 552}, "harmonic_with_D_per_cm": 529, "bond_Å": {"r²SCAN+rVV10": 1.791, "rev-vdW-DF2": 1.802, "PBEsol": 1.79}, "force_constant_eV_per_Å2": 18.3}, {"assignment": "Ga–O stretch of O on Ga and Si", "at": "O97", "share_percent": 60, "mixed_with": "symmetric Si–O stretch of O on Ga and Si (32%)", "modes": 1, "harmonic_per_cm": {"r²SCAN+rVV10": 525, "rev-vdW-DF2": 502, "PBEsol": 508}, "harmonic_with_D_per_cm": 508, "bond_Å": {"r²SCAN+rVV10": 1.808, "rev-vdW-DF2": 1.82, "PBEsol": 1.807}, "force_constant_eV_per_Å2": 16.4}], "strongest_left_out_for_their_coupling": ["bend of OH on Ga and In", "skeletal bend at Si on two C and two O", "In–O stretch of OH on Ga and In", "Ga–O stretch of OH on Ga and In"], "agreement": "rev-vdW-DF2's wavenumbers lie a mean 3.0% below r²SCAN+rVV10's, and it agrees on the order of 21 of 21 pairs of bands 20 to 200 cm⁻¹ apart. PBEsol's wavenumbers lie a mean 3.2% below r²SCAN+rVV10's, and it agrees on the order of 21 of 21 pairs of bands 20 to 200 cm⁻¹ apart.", "positions_Å": "O66 7.21 6.36 16.47; O76 3.61 3.23 15.04; Ga81 8.52 6.42 15.26; Ga83 7.02 9.12 14.35; O97 6.10 8.79 15.88; H104 3.62 4.08 15.51; Si105 5.93 7.36 16.68; C106 4.46 6.37 16.08; H107 4.52 5.41 16.62; H108 3.48 6.80 16.28; H109 4.53 6.17 15.00; C110 5.74 7.74 18.49; H111 5.61 6.82 19.07; H112 4.87 8.38 18.66; H113 6.62 8.26 18.87"}, "difference_spectrum": {"about": "r²SCAN+rVV10's harmonic spectrum of the moving groups alone, after the step less before, for a field along the normal, with Gaussian lines 20 cm⁻¹ wide at half height. These are its largest peaks above 1040 cm⁻¹ that come from the bands given, each as the km/mol of one line of the same height. A band that only shifts makes a loss beside a gain, though one of the two can be too low or too weak to be listed. Gases aren't included. Nor are any groups that were held, whose intensities can change by as much or more, as an adsorbate screens or turns them.", "peaks": [{"per_cm": 3785, "loss": 1.4, "mostly": "O–H stretch of OH on Ga"}, {"per_cm": 3690, "mostly": "O–H stretch of weakly hydrogen-bonded OH on Ga and In"}, {"per_cm": 3110, "loss": 2.9, "mostly": "antisymmetric C–H stretch of CH₃ on N"}, {"per_cm": 3087, "loss": 3.9, "mostly": "antisymmetric C–H stretch of CH₃ on Si"}, {"per_cm": 3057, "gain": 3.9, "mostly": "antisymmetric C–H stretch of CH₃ on Si"}, {"per_cm": 3025, "loss": 14, "mostly": "antisymmetric C–H stretch of CH₃ on N"}, {"per_cm": 2970, "loss": 23, "mostly": "symmetric C–H stretch of CH₃ on N"}, {"per_cm": 2553, "mostly": "O–H stretch of hydrogen-bonded OH on Ga and In"}, {"per_cm": 1505, "loss": 1.7, "mostly": "antisymmetric deformation of CH₃ on N"}, {"per_cm": 1477, "loss": 3.1, "mostly": "antisymmetric deformation of CH₃ on N"}, {"per_cm": 1243, "gain": 5.4, "mostly": "umbrella of CH₃ on Si"}, {"per_cm": 1178, "mostly": "rock of CH₃ on N"}], "held_groups": "By PBEsol's forces in fields of ±0.1 V/Å, and with each bond as a local mode, the held bonds' stretches' summed normal intensity goes from 48 to 66 km/mol for 5 O–H."}, "run_times": ["r²SCAN+rVV10 relaxation in VASP, after a rough warm-up in PBEsol, 2 runs (112 to 122 atoms): 1,985 to 3,085 s each on 32 vCPUs (AMD EPYC).", "r²SCAN+rVV10 force constants and dipole derivatives by finite differences in VASP, after a rough warm-up in PBEsol, 15 runs (112 to 122 atoms): 2,216 to 10,343 s each on 32 vCPUs (AMD EPYC, Intel Xeon).", "rev-vdW-DF2 relaxation in VASP, after a rough warm-up in PBEsol, 2 runs (112 to 122 atoms): 2,780 to 5,697 s each on 16 vCPUs (AMD EPYC).", "rev-vdW-DF2 force constants and dipole derivatives by finite differences in VASP, after a rough warm-up in PBEsol, 10 runs (112 to 122 atoms): 2,014 to 16,488 s each on 16 vCPUs (AMD EPYC, Intel Xeon).", "PBEsol relaxation in VASP, after a rough warm-up in PBEsol, 2 runs (112 to 122 atoms): 1,554 to 4,342 s each on 16 vCPUs (AMD EPYC, Intel Xeon).", "PBEsol force constants and dipole derivatives by finite differences in VASP, after a rough warm-up in PBEsol, 10 runs (112 to 122 atoms): 1,048 to 8,068 s each on 16 vCPUs (AMD EPYC, Intel Xeon).", "PBEsol Born charges by perturbation theory in VASP, after a rough warm-up in PBEsol, 2 runs (112 to 122 atoms): 5,825 to 18,516 s each on 16 vCPUs (AMD EPYC).", "PBEsol forces in two fields along the normal in VASP, after a rough warm-up in PBEsol, 2 runs (112 to 122 atoms): 1,051 to 1,166 s each on 16 vCPUs (AMD EPYC)."]}